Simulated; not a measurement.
{"material": "amorphous Al₅₁Hf₂₄Si₁₆Nb₉ oxide", "family": "amorphous high-κ oxides", "design": {"base": "Al", "second": "Si", "second_percent": 16, "third": "Hf", "third_percent": 24, "fourth": "Nb", "fourth_percent": 9, "nitrogen": 0}, "nominal_atomic_percent": {"Al": 18.28, "Hf": 8.6, "Nb": 3.23, "O": 64.16, "Si": 5.73}, "method": "One cell of this glass, which learned potentials quenched from the melt and DFT then relaxed. One cell's values scatter about the glass's. Springs kept the hot anions from pairing. So fast a quench leaves more disorder than a real glass has, and the composition may really crystallise or unmix. VASP then calculated the cells in r²SCAN+rVV10 at one k-point, without spin. A cell counts as relaxed if no force is over 0.15 eV/Å. A learned potential proposes how the ions follow a strain or a field, and directions in which it slides are pinned. That can leave one cell's modulus a fifth too high. The moduli are Voigt's averages, an upper bound. Neighbours are counted within 1.32 times the cation's usual distance to its three nearest anions, and their means are over the cations. The mean bond length averages each kind of bond's median. The formation energy is from the elements' crystals and molecules, whose runs had their own cutoff and k-meshes, with no correction. The electrons' responses are plain r²SCAN's. The spectrum is of independent electrons on a finer mesh, with the empty bands raised by HSE06's shift. Tauc's line is fitted where α is 30,000 to 200,000 per cm, and no gap is given where it ends well below the cells' lowest transitions. The index is at 633 nm, from ε∞ in a finite field, with that spectrum's dispersion.", "check_against_measurements": {"summary": "Against measurements on dense films and bulk glasses of oxides and oxynitrides, this method's mean error, and its root-mean-square error in a change, were: density 1% low and 5% (45 cases); Young's modulus 18% low and 21% (29 cases); index 1% high and 3% (34 cases); dielectric constant κ 3% low and 37% (76 cases); Tauc gap 13% low and 23% (31 cases, and 1 with no value). Over amorphous materials of all sorts, they were 1% high and 2% for 50 bond lengths, and 1% high and 13% for 53 coordination numbers. No formation energy or thermal conductivity was compared.", "properties": {"density": {"bar": "met", "least_change_taken_as_resolved": "12%"}, "Young's modulus": {"bar": "missed, with an error in a change of 21% (23% among films), against a bar of 11% and 64% for predicting no change", "least_change_taken_as_resolved": "26%"}, "refractive index": {"bar": "missed, with an error in a change of 4.1% among films, against a bar of 3.5% and 19% for predicting no change", "least_change_taken_as_resolved": "7%"}, "dielectric constant κ": {"bar": "missed, with an error in a change of 37% (45% among films), against a bar of 15% and 90% for predicting no change", "least_change_taken_as_resolved": "57%"}, "Tauc gap": {"bar": "missed, with an error in a change of 23%, against a bar of 9% and 39% for predicting no change", "least_change_taken_as_resolved": "26%"}, "mean bond length": {"bar": "missed, with an error in a change of 2.7% among films, against a bar of 2% and 22% for predicting no change", "least_change_taken_as_resolved": "4%"}, "mean coordination number": {"bar": "missed, with an error in a change of 13% (15% among films), against a bar of 10% and 69% for predicting no change", "least_change_taken_as_resolved": "17%"}}}, "atoms_in_the_cell": {"Al": 19, "Hf": 9, "Nb": 3, "O": 66, "Si": 6}, "density_g_per_cm3": 5.105, "youngs_modulus_gpa": 133.095, "mean_coordination": 5.081, "mean_bond_length_angstrom": 1.889, "formation_energy_ev_per_atom": -3.265, "static_dielectric_constant": 12.09, "refractive_index": 1.838, "tauc_gap_ev": 4.659, "bulk_modulus_gpa": 109.679, "shear_modulus_gpa": 51.279, "electronic_dielectric_constant": 3.298, "hse06_gap_between_levels_at_gamma_ev": 4.591, "failures": [], "structure_from_the_learned_potential": {"cubic_cell_side_angstrom": 10.562, "positions_angstrom": {"Al": [[2.079, 2.733, 1.725], [9.899, 1.687, 0.037], [6.155, 6.762, 9.73], [0.769, 3.411, 7.357], [2.996, 5.217, 2.73], [4.691, 10.415, 5.208], [6.987, 7.312, 7.011], [4.353, 4.208, 0.475], [1.679, 6.291, 6.156], [4.934, 1.512, 2.657], [2.844, 9.938, 9.631], [6.154, 4.487, 2.476], [3.086, 2.423, 8.535], [0.897, 3.8, 4.484], [4.338, 8.154, 6.721], [1.911, 7.537, 8.538], [3.011, 7.864, 3.79], [9.033, 9.715, 0.26], [0.689, 9.118, 4.906]], "Hf": [[0.552, 0.306, 7.911], [5.635, 9.438, 1.888], [3.561, 7.335, 0.506], [0.98, 4.741, 10.205], [8.463, 5.584, 4.182], [6.021, 1.953, 10.19], [8.277, 4.64, 0.47], [9.27, 5.737, 7.618], [8.397, 2.29, 7.976]], "Nb": [[6.073, 9.668, 8.83], [0.099, 7.139, 1.986], [8.537, 10.487, 3.221]], "O": [[10.08, 8.399, 0.803], [5.463, 8.274, 0.18], [8.262, 1.708, 3.814], [4.315, 2.359, 7.317], [4.714, 0.108, 9.707], [8.29, 2.577, 10.092], [7.962, 4.549, 2.435], [5.002, 9.859, 6.947], [2.96, 7.078, 7.107], [4.59, 5.192, 2.015], [10.062, 8.967, 6.293], [7.797, 3.916, 5.09], [0.553, 6.555, 7.59], [1.926, 3.871, 8.656], [1.914, 9.262, 3.28], [9.112, 0.656, 6.932], [5.556, 6.996, 5.957], [2.548, 4.46, 0.869], [3.622, 6.027, 4.356], [1.439, 7.474, 4.869], [3.49, 1.159, 4.867], [2.244, 0.954, 9.14], [4.282, 8.016, 2.428], [7.88, 9.818, 4.939], [3.886, 8.793, 5.062], [1.553, 1.059, 1.955], [7.479, 6.291, 8.393], [3.898, 2.624, 1.738], [4.295, 2.933, 9.771], [1.479, 10.377, 5.914], [10.163, 9.91, 3.715], [6.257, 5.696, 3.866], [7.596, 9.183, 2.201], [1.783, 1.975, 6.956], [6.234, 3.768, 0.695], [10.198, 5.536, 1.215], [6.88, 0.935, 8.584], [9.596, 3.883, 6.996], [9.141, 0.598, 1.347], [3.439, 8.302, 9.274], [1.366, 9.212, 8.569], [6.378, 1.978, 5.829], [7.534, 9.388, 9.96], [5.105, 4.414, 5.928], [4.63, 5.84, 10.102], [7.613, 8.977, 7.32], [10.401, 2.243, 8.573], [2.111, 6.753, 2.308], [1.484, 4.521, 6.024], [1.733, 6.635, 10.093], [10.246, 4.924, 4.126], [8.298, 6.577, 5.993], [9.405, 7.256, 3.258], [6.113, 0.917, 1.304], [2.371, 9.336, 0.7], [5.704, 0.156, 3.76], [9.628, 4.94, 9.451], [3.919, 0.068, 2.163], [2.049, 3.846, 3.197], [0.849, 2.082, 4.661], [9.955, 0.126, 9.644], [0.469, 2.943, 0.64], [6.724, 3.482, 7.924], [5.639, 7.811, 8.225], [5.929, 2.918, 3.4], [7.314, 6.25, 0.377]], "Si": [[8.653, 9.731, 6.329], [7.131, 2.604, 4.504], [2.351, 10.258, 2.063], [5.122, 5.739, 5.009], [1.998, 1.288, 5.443], [5.594, 3.108, 6.791]]}}, "structure_relaxed_by_dft": {"cubic_cell_side_angstrom": 10.562, "positions_angstrom": {"Al": [[2.07, 2.735, 1.722], [9.903, 1.692, 0.02], [6.158, 6.753, 9.732], [0.762, 3.415, 7.366], [2.996, 5.206, 2.722], [4.689, 10.407, 5.198], [6.985, 7.299, 7.021], [4.355, 4.209, 0.476], [1.677, 6.289, 6.153], [4.945, 1.518, 2.648], [2.851, 9.944, 9.627], [6.163, 4.485, 2.474], [3.078, 2.432, 8.543], [0.891, 3.805, 4.488], [4.341, 8.154, 6.725], [1.92, 7.54, 8.539], [3.02, 7.854, 3.781], [9.032, 9.713, 0.271], [0.692, 9.114, 4.896]], "Hf": [[0.551, 0.308, 7.922], [5.636, 9.448, 1.869], [3.562, 7.338, 0.509], [0.978, 4.76, 10.212], [8.462, 5.593, 4.177], [6.017, 1.96, 10.171], [8.276, 4.632, 0.47], [9.272, 5.742, 7.628], [8.395, 2.283, 7.963]], "Nb": [[6.074, 9.67, 8.827], [0.099, 7.155, 2.015], [8.546, 10.496, 3.217]], "O": [[10.09, 8.401, 0.808], [5.461, 8.275, 0.17], [8.273, 1.713, 3.818], [4.306, 2.353, 7.322], [4.711, 0.117, 9.708], [8.282, 2.573, 10.081], [7.974, 4.553, 2.436], [5.008, 9.86, 6.941], [2.957, 7.08, 7.101], [4.595, 5.184, 2.021], [10.059, 8.943, 6.27], [7.806, 3.926, 5.097], [0.56, 6.553, 7.6], [1.916, 3.873, 8.664], [1.917, 9.254, 3.273], [9.121, 0.64, 6.941], [5.556, 6.993, 5.963], [2.55, 4.467, 0.873], [3.623, 6.024, 4.352], [1.434, 7.465, 4.855], [3.48, 1.149, 4.877], [2.242, 0.963, 9.157], [4.289, 8.022, 2.426], [7.879, 9.832, 4.933], [3.887, 8.786, 5.06], [1.55, 1.059, 1.956], [7.481, 6.286, 8.411], [3.892, 2.625, 1.74], [4.285, 2.941, 9.772], [1.463, 10.375, 5.917], [10.17, 9.898, 3.707], [6.261, 5.696, 3.866], [7.599, 9.204, 2.179], [1.769, 1.97, 6.969], [6.234, 3.765, 0.693], [10.21, 5.553, 1.224], [6.882, 0.926, 8.573], [9.596, 3.89, 7.001], [9.155, 0.608, 1.343], [3.449, 8.306, 9.266], [1.373, 9.216, 8.567], [6.397, 1.987, 5.848], [7.535, 9.384, 9.957], [5.102, 4.406, 5.925], [4.633, 5.836, 10.106], [7.616, 8.963, 7.319], [10.389, 2.242, 8.584], [2.126, 6.749, 2.304], [1.489, 4.517, 6.03], [1.747, 6.644, 10.096], [10.262, 4.955, 4.14], [8.289, 6.562, 6.002], [9.366, 7.275, 3.251], [6.115, 0.933, 1.293], [2.388, 9.332, 0.698], [5.708, 0.168, 3.755], [9.626, 4.936, 9.455], [3.924, 0.073, 2.162], [2.035, 3.844, 3.195], [0.833, 2.087, 4.678], [9.948, 0.119, 9.641], [0.473, 2.953, 0.637], [6.71, 3.478, 7.952], [5.642, 7.802, 8.226], [5.941, 2.918, 3.401], [7.308, 6.245, 0.392]], "Si": [[8.656, 9.72, 6.325], [7.14, 2.609, 4.511], [2.356, 10.261, 2.059], [5.122, 5.738, 5.011], [1.988, 1.287, 5.452], [5.588, 3.108, 6.802]]}}, "run_times": ["melt and quench on the learned potential PET-MAD-S 1.6 (with VASP's single points, to correct its pressure), 6 runs (101 to 103 atoms): 5,442 to 5,612 s each on 4 vCPUs (AMD EPYC).", "r²SCAN+rVV10 relaxation in VASP, 6 runs (101 to 103 atoms): 413 to 745 s each on 16 vCPUs (AMD EPYC).", "r²SCAN response to a field in VASP, 4 runs (101 to 103 atoms): 1,507 to 1,905 s each on 16 vCPUs (AMD EPYC).", "r²SCAN+rVV10 force constants in VASP, 4 runs (101 to 103 atoms): 520 to 906 s each on 16 vCPUs (AMD EPYC).", "r²SCAN+rVV10 elastic constants in VASP, 6 runs (101 to 103 atoms): 662 to 1,101 s each on 16 vCPUs (AMD EPYC, Intel Xeon).", "HSE06 levels in VASP, 4 runs (101 to 103 atoms): 131 to 252 s each on 16 vCPUs (AMD EPYC, Intel Xeon).", "r²SCAN optical spectrum in VASP, 4 runs (101 to 103 atoms): 491 to 1,506 s each on 16 vCPUs (AMD EPYC, Intel Xeon)."]}